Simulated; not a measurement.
{"formula": "YPd4Ga2Al", "space_group": "R-3m", "property": "plasma frequency and Fermi velocity", "method": {"name": "r²SCAN", "program": "The DFT code and BoltzTraP2 26.3.1", "known_error": "In our tests on 28 metals, its plasma frequencies missed the measured ones by 13% in the median and were mostly too high, most of all in the magnets Fe and FeSn, at 1.7 and 2.6 times the measured."}, "notes": ["BoltzTraP2 interpolated the bands from 1248 irreducible k-points. The sums over the Fermi surface are at 300 K, without spin–orbit coupling. The plasma frequency is Drude's, unscreened. All electrons are taken to have one mean free path λ, which isn't calculated. Correlations that make electrons heavier are left out."], "values": {"plasma_frequency_eV": 5.78, "rms_fermi_velocity_1e5_m_per_s": 7.5, "resistivity_times_mean_free_path_1e-16_ohm_m2": 11.7, "lowest_plasma_frequency_eV": 4.8, "highest_plasma_frequency_eV": 6.22, "resistivity_times_mean_free_path_along_best_axis_1e-16_ohm_m2": 9.99, "resistivity_times_mean_free_path_along_worst_axis_1e-16_ohm_m2": 17.7}, "structure": {"cell": {"a": 4.298, "c": 25.002}, "sites": [["Y", "3a", 0, 0, 0], ["Pd", "6c", 0, 0, 0.1345], ["Pd", "6c", 0, 0, 0.4022], ["Ga", "6c", 0, 0, 0.2459], ["Al", "3b", 0, 0, 0.5]], "relaxed_in": "r²SCAN", "starting_structure": "a calculated one from the Alexandria database"}, "ground_state": {"method": "r²SCAN", "program": "dft", "energy_above_hull_meV_per_atom": 62, "magnetic_order": "none"}, "notes_on_the_results": {"notes": ["The plasma frequency is 6.22 eV in the ab plane and 4.80 along c, with a root mean square of 5.78. On their own k-mesh, these sums have 0.38 states per eV and atom at the Fermi level.", "The resistivity times λ is 9.99 × 10⁻¹⁶ Ω m² in the ab plane and 17.7 along c, with a harmonic mean of 11.7."]}, "run_times": {"this_property": ["r²SCAN single point with band energies (8 atoms, 392 k-points, bands at 66 k-points): 19 s on 4 vCPUs (Intel Xeon).", "r²SCAN single point with band energies, 6 runs (8 atoms, 392 k-points): from 8 s (bands at 169 k-points) to 21 s (bands at 1,248 k-points) on 16 vCPUs (AMD EPYC), summing to 80 s.", "BoltzTraP2, band interpolation and Boltzmann transport, 4 runs (8 atoms, 6 bands): from 13 s (438 irreducible k-points) to 18 s (1,248 irreducible k-points) on 4 vCPUs (AMD EPYC), summing to 62 s.", "Together these used 27 vCPU-minutes."]}}